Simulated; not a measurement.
{"title": "Hydrogen abstraction by a radical, on β-Si₃N₄(0001) with 6.0 NH₂ and 6.0 NH per nm²: first SiH₃(NiPr₂) binds at N–H and loses NiPr₂ as HNiPr₂; and in this step the radical H takes a hydrogen from the grafted group's central atom", "sort": "hydrogen abstraction by a radical", "process": "Steps of this sort occur in a plasma's half-cycle of atomic layer deposition. These molecules and this surface are one of many combinations that were calculated for comparison, and need not be a working process.", "equation": "N–SiH₃* + H → N–SiH₂* + H₂", "notation": "A star marks what is bound to the surface. The atoms before a grafted atom count the surface's hydrogens that its ligands have taken, and it may be bonded to more. NiPr₂ is diisopropylamido.", "surface": "β-Si₃N₄(0001) with 6.0 NH₂ and 6.0 NH per nm², carrying the product of N–H* + SiH₃(NiPr₂) → N–SiH₃* + HNiPr₂. Its Si atom is bonded to one NH of the face's own", "molecules": ["SiH₃(NiPr₂), (diisopropylamino)silane (DIPAS)", "H, hydrogen atom", "H₂, hydrogen"], "series": [{"series": "on several surfaces: first SiH₃(NiPr₂) binds at X–H and loses NiPr₂ as HNiPr₂; and in this step the radical H takes a hydrogen from the grafted group's central atom", "what_changes": "the surface", "here": "β-Si₃N₄(0001) with 6.0 NH₂ and 6.0 NH per nm²"}, {"series": "on β-Si₃N₄(0001) with 6.0 NH₂ and 6.0 NH per nm²: first SiH₃(NiPr₂) binds at N–H and loses NiPr₂ as HNiPr₂; and in this step the radical R takes a hydrogen from the grafted group's central atom", "what_changes": "the radical R", "here": "H"}], "method": {"slab": "The slab was cut from the bulk crystal, with five atomic planes. Its lowest layers are held at the bulk's places, and their cut bonds are capped with H. Its top was annealed with the learned potential PET-MAD-S 1.6, and r²SCAN+rVV10 then chose among several forms. The cell has r²SCAN+rVV10's own lattice constants. The crystal's own narrow channels run straight through the slab, to its held back. For this record DFT relaxed all but the 60 held atoms of the slab's 162 (Si₄₆N₆₉H₄₇), in a periodic cell of 13.16 by 13.16 Å at 120° (1.50 nm²) that is 25 Å high.", "dft": "Plane-wave PAW DFT in our DFT code, with a cutoff of 510 eV (around which the plane waves fade out), the Γ point alone, Gaussian smearing of 0.01 eV and a dipole correction. Each gas is one molecule in a box, at the same cutoff. Structures were converged on r²SCAN+rVV10's own forces, to 0.03 eV/Å unless a doubt says otherwise, by our optimiser, in which a learned potential only chooses the next point. Each energy is then a single point with a search for lower electronic states, magnetic ones included. The values in HSE06-D3(BJ), rev-vdW-DF2, RPBE and ωB97M-V are such single points on r²SCAN+rVV10's structures, and not those methods' own minima or saddles. RPBE has no dispersion term, so can put a state that dispersion binds, as it does a large adsorbed molecule, far too high.", "search": "The radical was set down by rule at the 2 most open sites, and the path was sought in DFT from there, with no wider search. Another path, or another reaction altogether, may exist.", "clusters": "A value “on a cluster” is the slab's in ωB97M-V, plus the named method's less ωB97M-V's on H6NSi, which is cut from each structure around the reacting atoms, with H on its 1 cut bonds. A gas is its own cluster. Those runs are our DFT code's, all-electron and scalar-relativistic, with the functionals in x2c-TZVPPall with added diffuse functions, and with no counterpoise correction. CCSD(T) is on restricted Hartree–Fock orbitals, with a frozen core and frozen natural orbitals, in x2c-TZVPPall, and MP2 adds the step to x2c-QZVPPall with diffuse functions, without extrapolating. Whatever the cluster leaves out, such as most of a molecule's binding by dispersion, stays the hybrid's. As a test of the cut, the change from r²SCAN+rVV10 to ωB97M-V in the reaction energy differs by 0.00 eV between cluster and slab, or 0% of that value.", "zero_point_terms": "They are harmonic, from the vibrations of 7 atoms at and around the reacting bonds, with all the others held. Each is for r²SCAN+rVV10's own states, and needn't suit a method whose value is between others.", "warnings": "The optimiser's points go through the program's interface for dynamics, which can warn of a trajectory's energy whenever the search jumps to an unrelated structure. A real change of electronic state at a given structure shows against its single point, and is then listed as a doubt."}, "known_errors": ["This sort of step hasn't been checked against measurements. Where 17 of our saddles' energies from the gas were set against experiments, mostly for small molecules on silicon and metals, r²SCAN+rVV10 was off by 0.38 eV on average (70% of their mean size), and too low in 16. On the same structures the error was 0.30 eV (55%) in rev-vdW-DF2, 0.28 eV (51%) in RPBE.", "On our structures, mostly of non-metals, VASP's single points repeated 133 of r²SCAN+rVV10's barriers to 0.008 eV on average (1% of their mean size), and 159 reaction energies to 0.012 eV (1%). A finer k-mesh moved such values by under 0.01 eV on average (under 1%), and by 0.17 eV at most.", "Energies are electronic ones, extrapolated to no smearing, with no zero-point, thermal or entropy terms and no spin–orbit coupling. They hold for this slab and coverage, and the slab's size wasn't varied for this case."], "reacting_bonds": {"site_and_mechanism": "from a SiH₃ bonded to one N", "bonds_to_form": ["H163–H162"], "bonds_to_break": ["Si159–H162"]}, "outcome": "No barrier was found along this path. DFT followed it downhill to the reacted state. It starts 0.09 eV below the reactants apart, with the gas's nearest atom 2.0 Å from one of the surface's. The path's largest rise is from the path's end to the products apart.", "values": [{"quantity": "barrier from the path's start to its end", "definition": "No saddle was found, in r²SCAN+rVV10. The other methods didn't test that.", "eV": {"r²SCAN+rVV10": 0.0}}, {"quantity": "largest rise", "definition": "Each method's own largest rise from one state to a later one, between the reactants and the products, among the states that it calculated. In r²SCAN+rVV10 it's from the path's end to the products apart.", "eV": {"r²SCAN+rVV10": 0.05, "CCSD(T) on a cluster": 0.06, "HSE06-D3(BJ)": 0.07, "rev-vdW-DF2": 0.05, "RPBE": 0.0, "ωB97M-V": 0.05}, "agreement": "The slab's 4 methods with dispersion span 0.02 eV.", "zero_point_term_to_add_eV": {"r²SCAN+rVV10": -0.06}}, {"quantity": "reaction energy", "definition": "The energy of the products apart less that of the reactants apart. It's negative where the step releases energy. The surface after was relaxed from this path's end, and may not be in its lowest form.", "eV": {"r²SCAN+rVV10": -0.75, "CCSD(T) on a cluster": -0.6, "HSE06-D3(BJ)": -0.64, "rev-vdW-DF2": -0.87, "RPBE": -0.83, "ωB97M-V": -0.55}, "agreement": "The slab's 4 methods with dispersion agree on the sign, and span 0.32 eV, or 43% of r²SCAN+rVV10's value. RPBE, without dispersion, has the same sign as r²SCAN+rVV10.", "zero_point_term_to_add_eV": {"r²SCAN+rVV10": 0.01}}, {"quantity": "reaction energy before anything leaves", "definition": "The energy of the path's end less that of the reactants apart.", "eV": {"r²SCAN+rVV10": -0.8, "CCSD(T) on a cluster": -0.66, "HSE06-D3(BJ)": -0.71, "rev-vdW-DF2": -0.92, "RPBE": -0.82, "ωB97M-V": -0.6}, "agreement": "The slab's 4 methods with dispersion agree on the sign, and span 0.32 eV, or 40% of r²SCAN+rVV10's value. RPBE, without dispersion, has the same sign as r²SCAN+rVV10.", "zero_point_term_to_add_eV": {"r²SCAN+rVV10": 0.07}}, {"quantity": "desorption energy of what leaves", "definition": "The energy of the products apart less that of the path's end. It includes the surface's relaxation afterwards, and no barrier to it was searched for.", "eV": {"r²SCAN+rVV10": 0.05, "CCSD(T) on a cluster": 0.06, "HSE06-D3(BJ)": 0.07, "rev-vdW-DF2": 0.05, "RPBE": -0.01, "ωB97M-V": 0.05}, "agreement": "The slab's 4 methods with dispersion agree on the sign, and span 0.02 eV.", "zero_point_term_to_add_eV": {"r²SCAN+rVV10": -0.06}}], "notes": ["A separate search over sites and conformers found no product of this equation alone that lies more than 0.05 eV below this path's."], "states": {"about": "All of these are r²SCAN+rVV10's, unless a key names another method. An atom's number is its place in the cell, and a bonded neighbour is any atom within about 1.3 times the sum of the covalent radii, which at a saddle can be a mere contact. Energies count from the surface before the step, with any arriving gas far away. Stiff vibrations are the harmonic ones above 1300 cm⁻¹, of the atoms around the reacting bonds alone. Atoms' moments are Hirshfeld's. A slab's gap and edges are those of the whole thin slab at its k-points, surface states and underside included, so they aren't the material's own. Where a molecule has no bound empty level, its LUMO is a state of its box. The dipole is the whole cell's, and is positive where its positive end is on top.", "in_order": [{"state": "the surface before the step", "is": "a minimum", "lengths_Å": {"Si159–H162": 1.49}, "stiff_vibrations_per_cm": [2157, 2179, 2205, 3430], "bonded_neighbours_Å": {"Si159": "H160 1.49, H161 1.49, H162 1.49, N134 1.71", "H162": "Si159 1.49"}, "bader_charges_e": {"Si159": 2.92, "H162": -0.72}, "gap_eV": {"r²SCAN+rVV10": 3.91, "HSE06-D3(BJ)": 4.4}, "band_edges_from_the_vacuum_eV": {"r²SCAN+rVV10": {"highest_filled": -4.54, "lowest_empty": -0.63}, "HSE06-D3(BJ)": {"highest_filled": -5.13, "lowest_empty": -0.73}}, "dipole_e_Å": 0.51}, {"state": "the arriving gas", "is": "an atom of H", "bonded_neighbours_Å": {"H163": "none"}, "bader_charges_e": {"H163": 0.0}, "moments_muB": {"molecule": 1.0, "H163": 1.0}}, {"state": "the path's start", "is": "no minimum, but the point from which DFT's free relaxation began, as a rule placed it", "energy_eV": -0.09, "lengths_Å": {"H163–H162": 2.02, "Si159–H162": 1.5}}, {"state": "the path's end", "is": "a minimum", "energy_eV": -0.8, "lengths_Å": {"H163–H162": 0.74, "Si159–H162": 3.49}, "stiff_vibrations_per_cm": [2124, 2163, 3391, 4365], "bonded_neighbours_Å": {"Si159": "H160 1.49, H161 1.50, N134 1.71", "H162": "H163 0.74", "H163": "H162 0.74"}, "bader_charges_e": {"Si159": 2.16, "H162": 0.0, "H163": -0.01}, "moments_muB": {"cell": 1.0, "Si159": 0.64, "N134": 0.13}, "gap_eV": {"r²SCAN+rVV10": 2.14, "HSE06-D3(BJ)": 2.63}, "dipole_e_Å": 0.46}, {"state": "the surface after the step", "is": "a minimum", "stiff_vibrations_per_cm": [2122, 2162, 3394], "bonded_neighbours_Å": {"Si159": "H160 1.49, H161 1.50, N134 1.71"}, "bader_charges_e": {"Si159": 2.15}, "moments_muB": {"cell": 1.0, "Si159": 0.66, "N134": 0.12}, "gap_eV": {"r²SCAN+rVV10": 2.15, "HSE06-D3(BJ)": 2.65}, "band_edges_from_the_vacuum_eV": {"r²SCAN+rVV10": {"highest_filled": -4.3, "lowest_empty": -2.15}, "HSE06-D3(BJ)": {"highest_filled": -4.68, "lowest_empty": -2.02}}, "dipole_e_Å": 0.47}, {"state": "the leaving gas", "is": "a molecule of H₂", "lengths_Å": {"H163–H162": 0.74}, "stiff_vibrations_per_cm": [4430], "bonded_neighbours_Å": {"H162": "H163 0.74", "H163": "H162 0.74"}, "bader_charges_e": {"H162": 0.0, "H163": 0.0}, "homo_lumo_gap_eV": {"r²SCAN+rVV10": 10.91, "HSE06-D3(BJ)": 11.48}}]}, "structures": {"about": "Positions in Å of the reacting groups and the atoms that hold them, with the vacuum along +z. The slab is periodic in its plane, so two bonded atoms may be printed a cell apart. The minima and saddles are r²SCAN+rVV10's.", "the path's start": "N134 1.99 8.94 14.43; Si159 2.33 9.52 16.00; H160 2.22 8.40 16.97; H161 1.43 10.62 16.44; H162 3.72 10.07 16.14; H163 5.47 10.86 16.76", "the path's end": "N134 1.95 8.94 14.45; Si159 2.50 9.51 15.96; H160 2.19 8.48 17.01; H161 1.85 10.80 16.35; H162 5.61 10.77 16.91; H163 6.22 11.12 17.16"}, "run_times": ["search for the lowest product with the learned potential PET-MAD and D3(BJ), 2 runs (163 to 184 atoms): 345 to 1,170 s each on 16 vCPUs (AMD EPYC).", "first guesses at the step's saddles with the learned potential PET-MAD and D3(BJ) (184 atoms): 1,298 s on 16 vCPUs (AMD EPYC).", "relaxations with a learned potential, and not DFT (162 atoms): 53 s on one shared H100.", "checks of the proposed structures with the learned potential PET-MAD and D3(BJ) (184 atoms): 107 s on 8 vCPUs (AMD EPYC).", "r²SCAN+rVV10 relaxation in our DFT code, with the learned potential PET-MAD choosing the steps, 8 runs (159 to 162 atoms): 32 to 210 s each on 16 vCPUs (AMD EPYC, Intel Xeon).", "r²SCAN+rVV10 single point in our DFT code, with a search for lower electronic states, 10 runs (159 to 163 atoms): 38 to 195 s each on 16 vCPUs (AMD EPYC, Intel Xeon).", "r²SCAN+rVV10 relaxation of a molecule in our DFT code, with the learned potential PET-MAD choosing the steps, 3 runs (1 to 25 atoms): 13 to 37 s each on 8 vCPUs (AMD EPYC).", "r²SCAN+rVV10 single point of a molecule in our DFT code, with a search for lower electronic states, 3 runs (1 to 25 atoms): 15 to 50 s each on 8 vCPUs (AMD EPYC).", "r²SCAN+rVV10 search for saddles and their ends in our DFT code, with the learned potential PET-MAD choosing the steps (163 atoms): 12,695 s on 16 vCPUs (AMD EPYC 9755).", "rev-vdW-DF2 single point of a molecule in our DFT code, with a search for lower electronic states, 2 runs (1 to 2 atoms): 9 to 10 s each on 8 vCPUs (AMD EPYC).", "RPBE single point of a molecule in our DFT code, with a search for lower electronic states, 2 runs (1 to 2 atoms): 5 to 7 s each on 8 vCPUs (AMD EPYC).", "HSE06-D3(BJ) single point of a molecule in our DFT code, with a search for lower electronic states, 2 runs (1 to 2 atoms): 8 s each on 8 vCPUs (AMD EPYC).", "ωB97M-V single point of a molecule in our DFT code, with a search for lower electronic states, 2 runs (1 to 2 atoms): 18 to 25 s each on 8 vCPUs (AMD EPYC).", "rev-vdW-DF2 single point in our DFT code, with a search for lower electronic states (162 atoms): 55 s on 16 vCPUs (Intel Xeon).", "RPBE single point in our DFT code, with a search for lower electronic states (162 atoms): 27 s on 16 vCPUs (AMD EPYC).", "HSE06-D3(BJ) single point in our DFT code, with a search for lower electronic states (162 atoms): 230 s on 16 vCPUs (AMD EPYC).", "ωB97M-V single point in our DFT code, with a search for lower electronic states (162 atoms): 826 s on 16 vCPUs (AMD EPYC 9755).", "rev-vdW-DF2 single points on 2 structures in our DFT code, with a search for lower electronic states (163 atoms): 140 s on 16 vCPUs (AMD EPYC).", "RPBE single points on 2 structures in our DFT code, with a search for lower electronic states (163 atoms): 257 s on 16 vCPUs (Intel Xeon).", "HSE06-D3(BJ) single points on 2 structures in our DFT code, with a search for lower electronic states (163 atoms): 587 s on 16 vCPUs (Intel Xeon).", "ωB97M-V single points on 2 structures in our DFT code, with a search for lower electronic states (163 atoms): 1,309 s on 16 vCPUs (AMD EPYC).", "r²SCAN+rVV10 force constants by finite differences in our DFT code, 3 runs (161 to 163 atoms): 362 to 903 s each on 16 vCPUs (AMD EPYC, Intel Xeon).", "r²SCAN+rVV10 force constants by finite differences in our DFT code, 2 runs (1 to 2 atoms): 19 to 24 s each on 8 vCPUs (AMD EPYC).", "single points of a molecule or a capped cluster in HSE06-D3(BJ), ωB97M-V, r²SCAN+rVV10, in a triple-zeta basis, in our DFT code, 5 runs (1 to 8 atoms): 3 to 7 s each on 8 vCPUs (AMD EPYC, Intel Xeon).", "CCSD(T) of a molecule or a capped cluster in a triple-zeta basis, with MP2 in a quadruple-zeta one, in our DFT code, 5 runs (1 to 8 atoms): 2 to 16 s each on 8 vCPUs (AMD EPYC, Intel Xeon)."]}